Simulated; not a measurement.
{"formula": "LaLuO3", "space_group": "Pnma", "property": "Seebeck coefficient against doping and temperature", "of": {"carriers": "electrons"}, "method": {"name": "Boltzmann equation at a constant relaxation time, on HSE06's bands with spin–orbit coupling, as our own script fitted them to its levels and r²SCAN's", "program": "The DFT code and BoltzTraP2 26.3.1"}, "notes": ["BoltzTraP2 interpolated the bands from 101 k-points that symmetry leaves distinct, and misses further points near the edges by about 4 meV.", "Each mass is that of one parabolic band with as many electrons and the same conductivity or Seebeck coefficient.", "The values without an axis are for grains of all orientations side by side.", "While one sign of carrier conducts, the coefficient depends on how the relaxation time changes with energy, and not on its length. The second set of values has scattering in proportion to the density of states, which in doped crystals missed measurements by more, nearly always falling short, and sometimes had the wrong sign.", "Doping only moves the Fermi level in the static crystal's bands, which is crude at 10²¹ per cm³. Phonon drag and polarons are left out, and whether the crystal can be so doped or so heated isn't calculated.", "The remaining notes are on the crystal's structure and ground state.", "The gap in r²SCAN is typically 20 to 30% too narrow, by our tests."], "caution": "Some of these results are doubtful; see the notes after them.", "values": {"seebeck_coefficient_microvolt_per_K": null}, "structure": {"cell": {"a": 6.009, "b": 8.373, "c": 5.818}, "sites": [["La", "4c", 0.0491, 0.25, 0.4856], ["Lu", "4a", 0, 0, 0], ["O", "4c", 0.4498, 0.25, 0.62], ["O", "8d", 0.1963, 0.5637, 0.6947]], "relaxed_in": "r²SCAN", "starting_structure": "a calculated one from the Materials Project"}, "ground_state": {"method": "r²SCAN", "program": "dft", "energy_above_hull_meV_per_atom": 0, "magnetic_order": "none"}, "notes_on_the_results": {"notes": ["The fit to HSE06's levels misses by more than our check allows. So the figures are only a guide, and aren't counted as this crystal's values.", "The bands are r²SCAN's, corrected by a fit to HSE06's own levels at 62 k-points. Near the edges the fit misses a point that is left out of it by about 42 meV, on average.", "The bands have a gap of 6.27 eV, against a gap of 4.44 eV in r²SCAN with spin–orbit coupling. HSE06 places f bands only roughly, so these results would be unreliable if the narrow f bands of La lay near a band edge, which this calculation doesn't tell.", "Within 0.3 eV of their bottom, the conduction bands have minima at a point near k = (0, 0, 0.31) (2 valleys), at Γ (one valley, 0.10 eV higher), at the zone-boundary point k = (0, 0, 0.5) (one valley, 0.12 eV higher) and at the zone-boundary point k = (0.5, 0.5, 0) (one valley, 0.25 eV higher). Here k is in the reciprocal axes of the conventional cell. Near the valence band's top the fit misses one of HSE06's own levels by 156 meV. Near the conduction band's bottom the fit misses one of HSE06's own levels by 233 meV, so a valley there may be only the fit's, and the electrons' masses and coefficients may be well off. Valleys with a barrier of under 15 meV between them count as one.", "The highest power factor is sought among the dopings of 10¹⁷ to 10²¹ per cm³ that give the coefficient the carriers' own sign, and leave the Fermi level within 0.5 eV of the gap. At 900 K it is still rising at one of those limits."], "on_the_method": {"known_error": "In our only tests with gaps over 1 eV in r²SCAN, on three oxides and TiCoSb, whose gaps reach 2.2 eV, it fell short of all 14 measured coefficients, typically by a third."}}, "run_times": {"this_property": ["r²SCAN+SOC single point with band energies, 5 runs (20 atoms, 36 k-points): from 21 s (bands at 8 k-points) to 56 s (bands at 58 k-points) on 16 vCPUs (AMD EPYC), summing to 2.9 min.", "Gaussian-process model of a hybrid's correction to the bands, 5 runs: 2 to 3 s each on 4 vCPUs, summing to 12 s.", "HSE06+SOC single point with band energies, 9 runs (20 atoms, 18 k-points, bands at 6 k-points, light settings): 95 s to 2.5 min each on 32 vCPUs (AMD EPYC), summing to 19 min.", "BoltzTraP2, band interpolation and Boltzmann transport (20 atoms, 32 bands, 101 irreducible k-points): 8 s on 4 vCPUs (AMD EPYC).", "BoltzTraP2, band interpolation and search for valleys (20 atoms, 32 bands, 101 irreducible k-points): 3 s on 4 vCPUs (AMD EPYC).", "Together these used 11 vCPU-hours."]}}